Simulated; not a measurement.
{"formula": "TaCl5", "space_group": "C2/m", "property": "relaxed structure and ground state", "method": {"name": "B3LYP", "program": "dft", "in_general": "The crystal is relaxed with density functional theory in a plane-wave PAW code, using B3LYP, a hybrid functional that was fitted to molecules, with a fifth of exact exchange, with spin. DFT starts from a learned potential's guess (PET-MAD or PET-OMat) where that lies near the starting structure, and from the starting structure too where the guess goes far. A few collinear magnetic orders are tried wherever a moment survives, and the relaxation keeps the starting symmetry unless such an order lowers it. All this is at 0 K, for perfectly ordered crystals, without zero-point energy, spin–orbit coupling, a Hubbard U or long-range dispersion forces. Here r²SCAN relaxes each crystal first and searches its magnetic orders. B3LYP then relaxes it again on a coarser k-mesh, and its energy is corrected to the usual mesh by the change that r²SCAN shows between the two. In HSE06, where we tested it, that leaves an error of about 2 meV per atom in an insulator, and up to 20 in a metal. Where both functionals give a crystal no moments and a gap of over 0.15 eV, and r²SCAN shows that the coarser mesh displaces its structure, that is corrected in the same way."}, "caution": "Some of these results are doubtful; see the notes after them.", "values": {"volume_Å3_per_atom": 103.55, "density_g_per_cm3": 0.96, "formation_energy_eV_per_atom": -1.534, "band_gap_eV": 4.47, "least_direct_gap_eV": 4.47, "magnetic_order": "none"}, "structure": {"cell": {"a": 29.417, "b": 26.179, "c": 9.682, "beta": 90.42}, "sites": [["Ta", "4g", 0, 0.0774, 0], ["Ta", "8j", 0.1563, 0.4226, 0.481], ["Cl", "4i", 0.0356, 0, 0.1278], ["Cl", "4i", 0.3079, 0, 0.6446], ["Cl", "4i", 0.3795, 0, 0.3935], ["Cl", "8j", 0.0391, 0.1321, 0.1403], ["Cl", "8j", 0.0968, 0.4309, 0.3239], ["Cl", "8j", 0.0598, 0.0691, 0.8466], ["Cl", "8j", 0.117, 0.3679, 0.6189], ["Cl", "8j", 0.1956, 0.3679, 0.3431], ["Cl", "8j", 0.2842, 0.0691, 0.362]], "relaxed_in": "B3LYP", "starting_structure": "a measured one from the Crystallography Open Database", "before_relaxation": {"space_group": "C2/m", "cell": {"a": 18.278, "b": 17.766, "c": 5.85, "beta": 90.62}, "sites": [["Ta", "4g", 0, 0.1106, 0], ["Ta", "8j", 0.1667, 0.3893, 0.4772], ["Cl", "4i", 0.052, 0, 0.225], ["Cl", "4i", 0.2806, 0, 0.7446], ["Cl", "4i", 0.3858, 0, 0.3014], ["Cl", "8j", 0.056, 0.1915, 0.2408], ["Cl", "8j", 0.0651, 0.4019, 0.244], ["Cl", "8j", 0.1021, 0.0974, 0.7735], ["Cl", "8j", 0.1109, 0.3089, 0.7155], ["Cl", "8j", 0.2226, 0.3087, 0.2389], ["Cl", "8j", 0.2316, 0.0976, 0.2893]]}}, "measured": ["The calculation began from the structure of COD 8101222 (Rabe and Müller, Zeitschrift für Kristallographie - New Crystal Structures 215, 1, 2000)."], "notes_on_the_results": {"notes": ["Relaxed TaCl₅: space group C2/m, 36 atoms in the primitive cell, 103.55 Å³ per atom, 0.96 g/cm³", "Neighbours: Ta1 and Ta2 have 6 Cl at 2.28 to 2.59 Å [TaCl₆ octahedron, uneven bonds, angles 77 to 102°]. Cl1, Cl2 and Cl3 have 2 Ta at 2.59 Å (103° apart). Cl4, Cl5, Cl6, Cl7, Cl8 and Cl9 have 1 Ta at 2.28 to 2.32 Å.", "The strongest bonds, judged by their lengths, form separate Ta₂Cl₁₀ groups, and the shortest contact between those is Cl–Cl at 6.53 Å.", "Formation energy: −1.534 eV per atom, from bcc Ta (space group Im-3m) and Cl₂ molecules.", "Magnetism: no moments.", "r²SCAN had relaxed the crystal to 28.70 Å³ per atom.", "Band gap (B3LYP): 4.47 eV, direct, at the zone-boundary point k = (1, 0, 0). On this structure r²SCAN's gap is 3.26 eV, and direct. Here k is in the reciprocal axes of the conventional cell."], "on_the_method": {"caveats": ["Its layers, chains or molecules are all but unbound in this functional, so its volume probably depends on where the relaxation stopped."]}}, "run_times": {"this_calculation": ["The learned potential PET-MAD, first guess at the structure, which DFT may not use (36 atoms): 17 s on 4 vCPUs (AMD EPYC).", "r²SCAN single point, 2 runs (36 atoms, 12 k-points): 11 s (spin-polarised) and 15 s on 16 vCPUs (AMD EPYC).", "r²SCAN single point (36 atoms, 2 k-points): 25 s on 4 vCPUs (AMD EPYC).", "r²SCAN relaxation, 2 runs (36 atoms): 15 s (40 k-points, 2 steps) and 24 s (12 k-points, 7 steps) on 16 vCPUs (AMD EPYC).", "B3LYP relaxation (36 atoms, 4 k-points, 17 steps): 8.3 min on 16 vCPUs (AMD EPYC).", "B3LYP relaxation (36 atoms, 2 k-points, 2 steps): 48 s on 32 vCPUs (Intel Xeon).", "r²SCAN single point with band energies, 2 runs (36 atoms, 4 k-points): 15 s (bands at 5 k-points) and 26 s (bands at 15 k-points) on 16 vCPUs (AMD EPYC).", "B3LYP single point with band energies (36 atoms, 2 k-points, bands at 1 k-point): 67 s on 32 vCPUs (AMD EPYC).", "Together these used 3.7 vCPU-hours."]}}